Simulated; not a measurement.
{"fragment": "H2", "formula": "H2", "covered_by": "F*, 30 in the cell, or 18.9 a nm²", "face": "MnP-type RhSi(011)", "about": "Part of a network of reactions for the thermal atomic layer deposition of RhSi on itself. The slab was cut from the crystal at rev-vdW-DF2's lattice (a = 5.570, b = 3.107, c = 6.393 Å), and is 7.0 Å thick, with its lowest 50% of atoms held and Si outermost. In rev-vdW-DF2 it had the lowest surface energy of 38 endings of 9 low-index faces that aren't polar, each in its smallest cell, at chemical potentials midway between those of the film's equilibria with its two neighbouring solids. In rev-vdW-DF2's tests of this slab with Cl, CO and an adatom, a finer k-mesh than the energies' moved an energy of adsorption by up to 0.02 eV (1.2%), and more held layers by 0.05 eV (3.8%), where the percentages are of those energies' mean size. The film is taken to be this form of the crystal, though it may grow in another, or be amorphous.", "method": "Plane-wave PAW DFT in our DFT code. rev-vdW-DF2 made the structures and vibrations, from starts that learned potentials proposed, and r²SCAN+rVV10, optB88-vdW and RPBE are single points on those structures. optB88-vdW is close kin to rev-vdW-DF2, so their agreement shows little. RPBE has no dispersion, so it binds large fragments too weakly, to the slab and to each other. A star marks what is adsorbed. Energies are electronic, with no zero-point energy unless they say so. PET-MAD ran with D3 dispersion. The slab is Rh48Si48, with its lowest 48 atoms held, in a cell of 1.58 nm² by 25 Å, with a dipole correction. Its k-mesh is 2×2 shifted for structures and 2×2 shifted for energies, which are extrapolated from a Gaussian smearing of 0.2 eV. Each energy had a search for lower electronic states. rev-vdW-DF2's also tested for a magnet, and the other methods have spin only where it found one. In a bond or a structure the slab's atoms are marked (s) and the layer's (l), and z is from the slab's highest atom under the layer alone. Atoms count as bonded within 1.22 times the sum of their covalent radii plus 0.1 Å, and hollows of different stacking aren't told apart. Wavenumbers are with the slab held still, so by the reduced mass the stretch of a bond to one of its atoms is too low, by up to about half where that atom is much the lighter. The layer is held still too, so the stretch of a heavy atom's bond to one of its light atoms can be several times too low. The layer's copies are spectators, and whatever the equation names is added to them. Every structure has that same count, which stay whole on the slab but are arranged anew, and its energy is taken against the layer alone, as its own search arranged it, which needn't be the lowest way. What is added can squeeze the spectators into the rest of a small cell, which can cost more than on a wide face at this coverage. Only a metal atom that is added, bare or in a complex, may bond to spectators, and not if one of its ligands is their like. Any other bond to one counts as another species, and so as another step. Whether such a layer would form, or last at a process's temperature, isn't tested here.", "the_layer_alone_in_rev-vdW-DF2": {"copies_by_their_bonds": {"F to 1 Si": 20, "F to 1 Rh and 1 Si": 10}, "copies_under_a_slab_atom": 4, "it_rebuilds_the_face": "It moves atoms of the slab by up to about 1.7 Å."}, "known_errors": ["Against 9 binding energies of H, O and small molecules on Ru, Rh and Ir, derived from measurements, the mean absolute error was 0.33 eV (29% of the mean size) in rev-vdW-DF2, 0.49 (43%) in r²SCAN+rVV10, 0.33 (29%) in optB88-vdW and 0.29 (25%) in RPBE. In rev-vdW-DF2, all of them were too strong. RPBE's error is mostly that of NH₃ and two alkanes, which it binds too weakly or not at all. In rev-vdW-DF2, 7 differences between them of over 0.2 eV (0.61 on average) were 25% off, and 100% had the right sign. So rev-vdW-DF2 missed our pass mark (0.2 eV and 25%, with differences under 50% off and 85% right in sign). Trends between faces are barely tested. No measured case had a halogen, a precursor or a large ligand, or was on Mo or a compound.", "That check is of clean faces. Among spectators only two values were checked, water's binding among O on Ru and CO's barrier to burning among O on Rh (with 0.44 of a layer, against the measured 0.5), and the mean absolute error was 0.18 eV (20% of the mean size) in rev-vdW-DF2, 0.33 (37%) in r²SCAN+rVV10, 0.18 (21%) in optB88-vdW and 0.27 (30%) in RPBE. These are too few for a pass.", "A lower arrangement may exist. A fragment that is no step's reactant has seldom had such a start.", "Of 161 random states and tops on covered faces, a search twice as long from another seed found one lower by over 0.1 eV for 29 (18%), by 1.12 eV at most, and only a higher one for 25. It found one for 1 of the 2 that had none.", "In 14 random cases with no spin in the narrower cells, VASP's r²SCAN+rVV10 gave the saddles' heights over their two ends within 0.008 eV of this program's on average (1.0% of their mean size), and 0.04 eV at worst."], "search": "The learned potential PET-MAD relaxed 112 starts, and then 64 changes to the lowest. The starts brought the free molecule down onto the layer or into a hole in it, or took its poses from the clean face, so a lower form may lie behind a barrier. Some were set aside, as one of the slab's atoms left its site (55 starts); two spectators came within bonding distance (5 starts); it left the surface (2 starts). Another learned potential relaxed the lowest again. DFT relaxed 5 of the proposed structures.", "reaction": "H2(g) → H2*", "its_energy_eV": {"covered": {"rev-vdW-DF2": -0.07, "r²SCAN+rVV10": -0.06, "optB88-vdW": -0.09, "RPBE": 0.0, "range": "0.09 eV, of values near zero (0.03 eV without RPBE)", "signs": "too near zero to tell"}, "clean": {"rev-vdW-DF2": -0.05, "r²SCAN+rVV10": -0.05, "optB88-vdW": -0.07, "RPBE": 0.01}}, "rise_from_the_clean_face_eV": {"rev-vdW-DF2": -0.01, "r²SCAN+rVV10": 0.0, "optB88-vdW": -0.02, "RPBE": -0.01, "range": "0.02 eV, of values near zero (0.02 eV without RPBE)", "signs": "too near zero to tell"}, "in_rev-vdW-DF2": {"bonded": "it lies clear of the slab", "bonded_on_the_clean_face": "no bond to the slab", "bonds_to_the_slab_Å": "none, and the nearest contact is 3.60 Å", "own_bonds_Å": {"H1–H2": 0.75}, "bader_charge_e": 0.01, "bader_charges_e": {"H1": -0.01, "H2": 0.01}, "work_function_eV": {"the_layer_alone": 7.3, "with_it": 7.29}, "wavenumbers_cm-1": "47i 69 111 172 211 4286", "to_the_nearest_spectators_Å": ["H2–F(l) 2.93", "H1–F(l) 2.95", "H2–F(l) 2.96"], "structure_Å": "H1 0.00 0.00 2.88; H2 0.44 0.55 2.61; F(l) -0.47 3.09 1.48; F(l) -1.06 -2.36 1.46; F(l) 3.33 0.57 1.99"}, "doubts": ["Some of these results are doubtful; see the notes after them."], "notes_on_the_results": {"doubts": ["H2*, with the layer, moves an atom of the slab by about 2.24 Å, so it doesn't simply lie on the face as that was cut.", "In rev-vdW-DF2 2 of 5 starts of H2* didn't stay as they were. The lowest of those moved an atom of the surface by 4.0 Å, 4.46 eV below the given state, which may be short-lived."]}, "run_times": ["a search for a fragment's layers with the learned potential PET-MAD (128 atoms): 7,575 s on 16 vCPUs (AMD EPYC).", "anneals by molecular dynamics, and relaxations with a learned potential, and not DFT (126 atoms): 137 s on one shared H100.", "relaxations with a learned potential, and not DFT, 2 runs (126 to 128 atoms): 5 to 9 s each on one shared H100.", "rev-vdW-DF2 relaxation of a slab in our DFT code, 7 runs (126 to 128 atoms): 173 to 802 s each on 16 vCPUs (AMD EPYC, Intel Xeon).", "rev-vdW-DF2 single point on a slab in our DFT code, with a search for lower electronic states, 6 runs (126 to 128 atoms): 40 to 1,131 s each on 16 vCPUs (AMD EPYC, Intel Xeon).", "a search for a fragment's poses with the learned potential PET-MAD (98 atoms): 205 s on 16 vCPUs (AMD EPYC).", "a search for a fragment's poses among spectators with the learned potential PET-MAD (128 atoms): 3,380 s on 16 vCPUs (Intel Xeon).", "r²SCAN+rVV10 single point on a slab in our DFT code, with a search for lower electronic states, 3 runs (126 to 128 atoms): 253 to 667 s each on 16 vCPUs (Intel Xeon).", "optB88-vdW single point on a slab in our DFT code, with a search for lower electronic states, 3 runs (126 to 128 atoms): 48 to 79 s each on 16 vCPUs (AMD EPYC, Intel Xeon).", "RPBE single point on a slab in our DFT code, with a search for lower electronic states, 3 runs (126 to 128 atoms): 33 to 77 s each on 16 vCPUs (AMD EPYC, Intel Xeon).", "rev-vdW-DF2 force constants of an adsorbate by finite differences in our DFT code (128 atoms): 443 s on 16 vCPUs (Intel Xeon).", "rev-vdW-DF2 relaxation with a molecule's height held in our DFT code, with the learned potential PET-MAD choosing the steps, 2 runs (128 atoms): 333 to 654 s each on 16 vCPUs (AMD EPYC)."]}